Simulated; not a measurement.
{"formula": "MgSn2O2(PO4)2", "space_group": "Fdd2", "property": "Bader charges", "method": {"name": "r²SCAN, with Bader's analysis of the density", "program": "our DFT code", "known_error": "In our tests on over 100 crystals, our DFT code's and VASP's mean charges of an element differed by 0.01 e in the median, and by about 0.3 e at most, in perchlorates, where our DFT code's match a calculation with all the electrons."}, "notes": ["Sites are numbered by element in the order of the structure's list, and are given only where an element's atoms differ by 0.05 e or more.", "A Bader charge is not an oxidation state: in a salt it's usually smaller, and in an alloy it also counts how the atoms share the space.", "Our own script averages the atoms' charges, and gives any maximum of the density on a bond between two like atoms of a non-metal or metalloid to those atoms.", "The values leave out spin–orbit coupling.", "The remaining notes are on the crystal's structure and ground state.", "The gap in r²SCAN is typically 20 to 30% too narrow, by our tests."], "structure": {"cell": {"a": 12.255, "b": 16.591, "c": 7.275}, "sites": [["Mg", "8a", 0, 0, 0], ["Sn", "16b", 0.1093, 0.1111, 0.3636], ["P", "16b", -0.0001, 0.2936, 0.2292], ["O", "16b", 0.0032, 0.1537, 0.5567], ["O", "16b", 0.013, 0.422, 0.7088], ["O", "16b", 0.0212, 0.348, 0.3959], ["O", "16b", 0.0955, 0.2321, 0.2148], ["O", "16b", 0.1062, 0.2559, 0.7471]], "relaxed_in": "r²SCAN", "starting_structure": "a calculated one from the Alexandria database"}, "values": {"mean_charges_e": {"Mg": 1.78, "Sn": 2.67, "P": 3.89, "O": -1.49}, "charges_of_unlike_sites_e": {"O1": -1.51, "O2": -1.33, "O3": -1.54, "O4": -1.58, "O5": -1.49}, "mean_basin_volumes_Å3": {"Mg": 5.4, "Sn": 10.1, "P": 2.8, "O": 15.2}}, "ground_state": {"method": "r²SCAN", "program": "our DFT code", "energy_above_hull_meV_per_atom": 93, "magnetic_order": "none"}, "run_times": {"this_property": ["Our DFT code, r²SCAN single point with Bader charges (30 atoms, 108 k-points): 22 s on 16 vCPUs (AMD EPYC)."]}}